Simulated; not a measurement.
{"formula": "NH4Sn(HPO4)F", "space_group": "Pnma", "property": "electric field gradients and quadrupole couplings", "method": {"name": "r²SCAN+rVV10", "program": "dft", "known_error": "In our tests on 74 crystals, 83 quadrupole couplings of various elements lay typically 10% from the measured ones, and within 25% four times in five, though small ones can be far off."}, "notes": ["The gradients are for atoms at rest. Vzz is the tensor's principal value of largest size. A coupling is the size of eQVzz/h, for the isotope's tabulated quadrupole moment Q (Stone, IAEA, INDC(NDS)-0833, 2021). A site's number counts its element's sites in the structure's order.", "Spin–orbit coupling is left out, which can move the gradients at and beside Sn. In our tests it moved some heavy elements' by next to nothing, and Bi's in Bi₂Se₃ by over half.", "Our tests had no ²H, and no ¹⁴N in a molecule. Where water or a CH₃, NH₃ or NH₄ group turns, a measured coupling is an average, and can be far smaller.", "The remaining notes are on the crystal's structure and ground state.", "The gap in r²SCAN+rVV10 is typically 20 to 30% too narrow, by our tests."], "caution": "Some of these results are doubtful; see the notes after them.", "structure": {"cell": {"a": 6.648, "b": 5.277, "c": 14.779}, "sites": [["N", "4c", 0.2024, 0.25, 0.0011], ["H", "4c", 0.0689, 0.25, 0.0365], ["H", "4c", 0.3202, 0.25, 0.0458], ["H", "4c", 0.4541, 0.25, 0.6685], ["H", "8d", 0.2116, 0.0903, 0.9619], ["Sn", "4c", 0.1491, 0.25, 0.2993], ["P", "4c", 0.1246, 0.25, 0.6617], ["O", "4c", 0.1377, 0.25, 0.7646], ["O", "4c", 0.3444, 0.25, 0.6211], ["O", "8d", 0.0186, 0.014, 0.6233], ["F", "4c", 0.3354, 0.25, 0.4105]], "relaxed_in": "r²SCAN+rVV10", "starting_structure": "a measured one from the Crystallography Open Database"}, "values": {"sites": {"N": {"Vzz_1e21_V_per_m2": -0.46, "asymmetry": 0.91, "Vzz_axis": "along a", "isotope": "14N", "quadrupole_coupling_size_MHz": 0.225, "highest_NQR_line_MHz": 0.22}, "H1": {"Vzz_1e21_V_per_m2": 2.78, "asymmetry": 0.02, "isotope": "2H", "quadrupole_coupling_size_MHz": 0.192, "highest_NQR_line_MHz": 0.145}, "H2": {"Vzz_1e21_V_per_m2": 3.05, "asymmetry": 0.03, "isotope": "2H", "quadrupole_coupling_size_MHz": 0.21, "highest_NQR_line_MHz": 0.16}, "H3": {"Vzz_1e21_V_per_m2": 2.4, "asymmetry": 0.15, "isotope": "2H", "quadrupole_coupling_size_MHz": 0.166, "highest_NQR_line_MHz": 0.131}, "H4": {"Vzz_1e21_V_per_m2": 3.07, "asymmetry": 0.01, "isotope": "2H", "quadrupole_coupling_size_MHz": 0.212, "highest_NQR_line_MHz": 0.16}, "Sn": {"Vzz_1e21_V_per_m2": -26.0, "asymmetry": 0.06}, "P": {"Vzz_1e21_V_per_m2": 1.92, "asymmetry": 0.54}, "O1": {"Vzz_1e21_V_per_m2": 7.96, "asymmetry": 0.12, "isotope": "17O", "quadrupole_coupling_size_MHz": 4.93, "highest_NQR_line_MHz": 1.47}, "O2": {"Vzz_1e21_V_per_m2": 11.5, "asymmetry": 0.74, "isotope": "17O", "quadrupole_coupling_size_MHz": 7.15, "highest_NQR_line_MHz": 1.97}, "O3": {"Vzz_1e21_V_per_m2": 8.99, "asymmetry": 0.49, "isotope": "17O", "quadrupole_coupling_size_MHz": 5.57, "highest_NQR_line_MHz": 1.6}, "F": {"Vzz_1e21_V_per_m2": 7.95, "asymmetry": 0.32}}}, "ground_state": {"method": "r²SCAN+rVV10", "program": "dft", "energy_above_hull_meV_per_atom": 0, "magnetic_order": "none"}, "notes_on_the_results": {"notes": ["By Löwdin's projections, N's p orbital along the axis of Vzz holds 1.42 electrons, and the two across it 1.40 each on average. These counts move charge from anions to cations, so they compare only between sites with like neighbours, and to about 0.03 electron. In our tests an imbalance of under 0.2 electron followed the gradient poorly.", "Where the asymmetry is near 1, Vzz's sign and axis say little."]}, "run_times": {"this_property": ["r²SCAN+rVV10 single point with electric field gradients (52 atoms, 80 k-points): 23 s on 16 vCPUs (AMD EPYC).", "r²SCAN+rVV10 single point (52 atoms, 80 k-points): 34 s on 16 vCPUs (AMD EPYC).", "Together these used 15 vCPU-minutes."]}}